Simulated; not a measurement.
{"material": "amorphous Sc₀.₉Ti₀.₁O₁.₅₅ on GaN", "family": "amorphous insulators on GaN and silicon carbide", "design": {"channel": "GaN", "host": "Sc", "guest": "Ti", "share": 0.1, "nitrogen": 0}, "what": "one cell of amorphous Sc₀.₉Ti₀.₁O₁.₅₅", "formula": "Sc38Ti4O65", "method": "Quenched from the melt with the learned potential PET-MAD, which also gave the vibrations, and relaxed with its cell in r²SCAN (our DFT code). The gap with vibrations is from one snapshot, so its difference from the gap at rest is noisy. A gap is at Γ. It passes over one filled level for every 20 anions, and up to as many empty ones that are spread over fewer than ten atoms. The number of empty levels that are passed over is 3 in r²SCAN, 3 in HSE06, and in dielectric-dependent PBE0 3 at rest and 0 in the snapshot. So those four gaps may not all end on the same level. With no empty level passed over in each, and the same filled ones, the gaps would be 3.55, 4.79, 5.40 and 5.40 eV. Our DFT code is version 0.2.0, and VASP is version 6.6.1, in our patched build r10. PET-MAD gives forces in two ways, as the gradient of its energy and by a quicker direct prediction, which needn't agree with it. This cell was quenched with the gradient, and the glasses in the method's own check against measurements with the direct forces. The optical permittivity is from r²SCAN in VASP.", "check_against_measurements": {"summary": "Barriers for holes were compared with 18 photoemission values from three groups, mostly of simple oxides on GaN. A change of insulator within one group's values was 0.63 eV off, against 1.03 eV for predicting no change, but among the metal oxides alone it was hardly better than predicting no change. Barriers for electrons failed the same check (1.6 eV off, no better than no change), and oxynitrides, the interface's own dipole and the other properties are unchecked.", "properties": {"barrier for holes": {"bar": "missed, with an error in a change of 0.63 eV, where 0.5 was allowed and predicting no change gives 1.03", "least_change_taken_as_resolved": "0.65 eV"}}, "failed": {"barrier for electrons": "an error in a change of 1.63 eV, against a bar of 0.50 and 1.60 for predicting no change"}}, "known_limit": "Against 12 measured cases on GaN and SiC, ten of this method's conduction edges were within about 0.8 eV, as often high as low. MgO's was about 3 eV too low, and that of an oxide of Al and Ti 1.5 eV too high. So a change in the barrier for electrons between insulators was no better than predicting none.", "caveats": ["By our own rule, a cell is partly crystallised if its cations' strongest Bragg peak is over half a perfect crystal's. Glassy ones have 0.15 to 0.4 of it, and some lie between.", "The hybrid's gaps of these glasses can miss those of real films by about 2 eV either way. Silica's is 9.9 eV against a measured 8.9 (Afanas'ev and Stesmans, 2000), and MgO's barriers on GaN are 2.3 eV for holes and 0.1 for electrons, against a measured 1.2 and 2.8 (Supardan and colleagues, 2019)."], "quench_ps": 14.4, "partly_crystallised": false, "density_g_cm3": 3.693, "optical_permittivity_zz": 4.273, "gap_ev": {"r2scan": 3.869, "hse06": 5.096, "dielectric_dependent_pbe0": 5.708, "dielectric_dependent_pbe0_with_vibrations": 5.401}, "cations": {"Sc": {"anions_around": 5.974, "median_bond_angstrom": 2.111}, "Ti": {"anions_around": 5.5, "median_bond_angstrom": 1.97}}, "largest_force_left_ev_angstrom": 0.065, "structure_from_learned_potential": {"lattice_angstrom": [[10.985, 0.0, 0.0], [0.0, 10.985, 0.0], [0.0, 0.0, 10.985]], "sites_fractional": [["O", 0.0841, 0.4159, 0.6051], ["O", 0.9948, 0.4803, 0.2624], ["O", 0.1517, 0.375, 0.1399], ["O", 0.3344, 0.5906, 0.2477], ["O", 0.5792, 0.8306, 0.2613], ["O", 0.8987, 0.7165, 0.2399], ["Sc", 0.7239, 0.7693, 0.16], ["Sc", 0.9939, 0.7788, 0.3934], ["Sc", 0.8269, 0.6871, 0.6431], ["O", 0.1032, 0.0943, 0.5451], ["Sc", 0.9737, 0.3113, 0.1023], ["O", 0.4274, 0.1586, 0.3322], ["O", 0.8044, 0.3713, 0.1699], ["Sc", 0.7916, 0.1529, 0.8164], ["Sc", 0.2587, 0.296, 0.9968], ["O", 0.4716, 0.954, 0.7882], ["Sc", 0.2239, 0.97, 0.1606], ["Ti", 0.0091, 0.1155, 0.3913], ["O", 0.6025, 0.9698, 0.475], ["O", 0.4397, 0.4469, 0.7216], ["Sc", 0.3172, 0.5514, 0.4415], ["Sc", 0.7861, 0.9993, 0.4967], ["Sc", 0.3566, 0.0948, 0.7379], ["O", 0.7039, 0.7708, 0.7712], ["O", 0.3062, 0.3675, 0.4239], ["O", 0.944, 0.9592, 0.3982], ["Sc", 0.0102, 0.3967, 0.7815], ["O", 0.0912, 0.9469, 0.0308], ["O", 0.4949, 0.5893, 0.4665], ["O", 0.9591, 0.0376, 0.838], ["Sc", 0.5239, 0.9565, 0.9731], ["O", 0.6344, 0.2471, 0.7854], ["O", 0.9403, 0.5828, 0.7556], ["O", 0.3506, 0.2102, 0.6005], ["Sc", 0.5371, 0.2372, 0.1867], ["O", 0.3601, 0.9012, 0.3178], ["Sc", 0.8392, 0.8842, 0.8459], ["O", 0.2005, 0.1393, 0.0801], ["O", 0.1963, 0.0435, 0.81], ["Sc", 0.4176, 0.7617, 0.1844], ["O", 0.088, 0.2632, 0.9076], ["O", 0.3785, 0.21, 0.8799], ["O", 0.5792, 0.3536, 0.0432], ["Sc", 0.1812, 0.2698, 0.547], ["Sc", 0.0915, 0.9351, 0.6842], ["Sc", 0.6085, 0.7621, 0.4345], ["Sc", 0.6444, 0.4861, 0.4263], ["O", 0.9433, 0.8264, 0.6988], ["O", 0.0819, 0.2953, 0.3959], ["O", 0.098, 0.6525, 0.0618], ["Sc", 0.3491, 0.8075, 0.7033], ["O", 0.9576, 0.6232, 0.5143], ["Sc", 0.104, 0.6571, 0.6511], ["Sc", 0.1516, 0.5528, 0.2039], ["O", 0.4953, 0.6374, 0.0755], ["O", 0.7617, 0.0158, 0.6766], ["O", 0.8333, 0.4358, 0.4121], ["O", 0.8632, 0.31, 0.7321], ["O", 0.1192, 0.8361, 0.2578], ["O", 0.1424, 0.5752, 0.3963], ["O", 0.7118, 0.0189, 0.9189], ["O", 0.1776, 0.7864, 0.7623], ["Sc", 0.4518, 0.4772, 0.1383], ["Sc", 0.7059, 0.3825, 0.6842], ["O", 0.4506, 0.682, 0.8163], ["O", 0.1754, 0.0798, 0.3161], ["O", 0.9162, 0.7514, 0.9486], ["O", 0.6921, 0.5579, 0.602], ["Sc", 0.799, 0.2656, 0.3292], ["O", 0.6296, 0.8183, 0.0105], ["Sc", 0.7592, 0.0772, 0.096], ["Sc", 0.2304, 0.9449, 0.4411], ["O", 0.3022, 0.9558, 0.6089], ["O", 0.6829, 0.1383, 0.2775], ["Sc", 0.5258, 0.0045, 0.312], ["O", 0.554, 0.3891, 0.2958], ["O", 0.7704, 0.8056, 0.5061], ["O", 0.6248, 0.3265, 0.526], ["Ti", 0.0071, 0.4692, 0.4375], ["Sc", 0.5032, 0.3437, 0.8673], ["O", 0.6553, 0.4898, 0.8456], ["O", 0.8668, 0.1676, 0.4682], ["Sc", 0.609, 0.6589, 0.9289], ["O", 0.7391, 0.5932, 0.0691], ["Sc", 0.6131, 0.9073, 0.6784], ["O", 0.5094, 0.7804, 0.5969], ["O", 0.8333, 0.9185, 0.1277], ["O", 0.1408, 0.5378, 0.8322], ["O", 0.8348, 0.222, 0.9928], ["O", 0.3695, 0.3044, 0.1522], ["Sc", 0.8264, 0.5434, 0.2353], ["Sc", 0.9962, 0.8151, 0.1134], ["Sc", 0.2362, 0.2508, 0.2647], ["Sc", 0.5201, 0.6006, 0.6541], ["O", 0.3684, 0.8903, 0.0681], ["Sc", 0.3209, 0.5502, 0.8172], ["O", 0.2939, 0.6263, 0.622], ["Ti", 0.0947, 0.0836, 0.9296], ["O", 0.9397, 0.4614, 0.9681], ["O", 0.9404, 0.1793, 0.2343], ["O", 0.3625, 0.4512, 0.9631], ["Ti", 0.0055, 0.6105, 0.9241], ["Sc", 0.7472, 0.4165, 0.9954], ["O", 0.121, 0.8195, 0.5239], ["Sc", 0.4605, 0.2736, 0.4689], ["O", 0.6886, 0.6315, 0.3204], ["O", 0.5589, 0.067, 0.1108]]}, "structure_after_r2scan": {"lattice_angstrom": [[11.189, -0.106, -0.029], [-0.106, 11.013, 0.055], [-0.029, 0.055, 10.729]], "sites_fractional": [["O", 0.0832, 0.4143, 0.6054], ["O", 0.9938, 0.4762, 0.2566], ["O", 0.1537, 0.3743, 0.1397], ["O", 0.3325, 0.59, 0.2471], ["O", 0.5798, 0.8292, 0.2633], ["O", 0.8989, 0.7182, 0.2374], ["Sc", 0.7244, 0.7689, 0.1592], ["Sc", 0.9807, 0.7828, 0.3962], ["Sc", 0.8319, 0.6917, 0.6457], ["O", 0.1043, 0.0922, 0.5454], ["Sc", 0.9702, 0.3224, 0.109], ["O", 0.4344, 0.1555, 0.3395], ["O", 0.7981, 0.3747, 0.1746], ["Sc", 0.7884, 0.1581, 0.8191], ["Sc", 0.2577, 0.2956, 0.9929], ["O", 0.4673, 0.9527, 0.7881], ["Sc", 0.2288, 0.9686, 0.1556], ["Ti", 0.0107, 0.1182, 0.3911], ["O", 0.6157, 0.9616, 0.4801], ["O", 0.4362, 0.447, 0.7131], ["Sc", 0.3219, 0.5468, 0.441], ["Sc", 0.7964, 0.9939, 0.5055], ["Sc", 0.3484, 0.0884, 0.7392], ["O", 0.7017, 0.7707, 0.7666], ["O", 0.3055, 0.3635, 0.4228], ["O", 0.9468, 0.9625, 0.3969], ["Sc", 0.011, 0.398, 0.7871], ["O", 0.1007, 0.9417, 0.0247], ["O", 0.4984, 0.5846, 0.4675], ["O", 0.9448, 0.0461, 0.8613], ["Sc", 0.5266, 0.9569, 0.9754], ["O", 0.6358, 0.2538, 0.786], ["O", 0.9481, 0.5882, 0.7513], ["O", 0.3473, 0.2084, 0.6029], ["Sc", 0.5348, 0.2361, 0.1868], ["O", 0.3604, 0.9011, 0.3158], ["Sc", 0.8304, 0.8907, 0.8533], ["O", 0.1994, 0.1382, 0.0769], ["O", 0.1834, 0.0485, 0.8024], ["Sc", 0.4187, 0.7601, 0.1865], ["O", 0.0873, 0.2666, 0.9062], ["O", 0.3779, 0.2085, 0.8788], ["O", 0.5766, 0.3566, 0.0422], ["Sc", 0.1815, 0.2675, 0.55], ["Sc", 0.0948, 0.9273, 0.6801], ["Sc", 0.6181, 0.7583, 0.4364], ["Sc", 0.6433, 0.4859, 0.4216], ["O", 0.9349, 0.843, 0.6978], ["O", 0.0831, 0.2917, 0.3948], ["O", 0.0978, 0.6565, 0.0643], ["Sc", 0.3494, 0.8017, 0.6997], ["O", 0.9595, 0.6211, 0.5109], ["Sc", 0.11, 0.6492, 0.6411], ["Sc", 0.1521, 0.5501, 0.204], ["O", 0.5009, 0.6369, 0.0817], ["O", 0.7592, 0.0145, 0.6862], ["O", 0.8349, 0.4361, 0.4161], ["O", 0.8617, 0.3162, 0.7358], ["O", 0.1181, 0.842, 0.2621], ["O", 0.1459, 0.5642, 0.4002], ["O", 0.7032, 0.0271, 0.9251], ["O", 0.1775, 0.7791, 0.7597], ["Sc", 0.45, 0.4749, 0.1394], ["Sc", 0.7107, 0.3864, 0.6805], ["O", 0.4493, 0.6786, 0.8179], ["O", 0.1757, 0.0799, 0.3136], ["O", 0.9191, 0.7531, 0.9449], ["O", 0.6967, 0.5633, 0.5966], ["Sc", 0.7987, 0.2647, 0.3385], ["O", 0.6347, 0.8195, 0.0056], ["Sc", 0.7612, 0.0816, 0.1019], ["Sc", 0.2244, 0.9385, 0.4322], ["O", 0.2977, 0.9494, 0.6062], ["O", 0.683, 0.1414, 0.2808], ["Sc", 0.5288, 0.0026, 0.3164], ["O", 0.5425, 0.39, 0.297], ["O", 0.7875, 0.8009, 0.4916], ["O", 0.6291, 0.3247, 0.522], ["Ti", 0.0069, 0.4677, 0.4402], ["Sc", 0.5007, 0.3442, 0.8618], ["O", 0.6493, 0.4946, 0.8371], ["O", 0.8718, 0.1648, 0.475], ["Sc", 0.6089, 0.6578, 0.9304], ["O", 0.7397, 0.5946, 0.0649], ["Sc", 0.6076, 0.9104, 0.6798], ["O", 0.511, 0.7777, 0.5953], ["O", 0.8351, 0.9202, 0.1207], ["O", 0.1425, 0.5351, 0.8338], ["O", 0.827, 0.2324, 0.9959], ["O", 0.3687, 0.2991, 0.1505], ["Sc", 0.8291, 0.5458, 0.2336], ["Sc", 0.998, 0.8184, 0.1116], ["Sc", 0.2355, 0.251, 0.265], ["Sc", 0.5303, 0.6001, 0.6604], ["O", 0.3716, 0.8862, 0.0646], ["Sc", 0.3198, 0.5481, 0.8121], ["O", 0.2936, 0.6264, 0.6176], ["Ti", 0.0901, 0.0858, 0.9317], ["O", 0.9384, 0.4661, 0.9691], ["O", 0.9344, 0.1818, 0.2332], ["O", 0.364, 0.4497, 0.9606], ["Ti", 0.0082, 0.6156, 0.9223], ["Sc", 0.7439, 0.4148, 0.9938], ["O", 0.1158, 0.8132, 0.5228], ["Sc", 0.4598, 0.2763, 0.472], ["O", 0.6915, 0.631, 0.316], ["O", 0.5561, 0.0637, 0.1196]]}, "run_times": ["r²SCAN and HSE06 on the channel's crystal in our DFT code (4 atoms): 11 s on 16 vCPUs (Intel Xeon).", "melt and quench of the insulator on the channel with PET-MAD, 10 runs (289 atoms): 601 to 1,512 s each on 16 vCPUs (AMD EPYC, Intel Xeon).", "r²SCAN relaxation of the stack in our DFT code, 10 runs (379 atoms): 376 to 1,057 s each on 16 vCPUs (AMD EPYC, Intel Xeon).", "melt, quench and vibrations of the glass with PET-MAD, on its energy's gradient, 6 runs (107 atoms): 2,995 to 6,033 s each on 4 vCPUs (AMD EPYC).", "r²SCAN relaxation of the glass in our DFT code, 6 runs (107 atoms): 121 to 262 s each on 16 vCPUs (AMD EPYC, Intel Xeon).", "levels of the glass in our DFT code, once with HSE06 and twice with dielectric-dependent PBE0, 6 runs (107 atoms): 258 to 455 s each on 16 vCPUs (AMD EPYC, Intel Xeon)."]}